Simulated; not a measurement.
{"formula": "Co2Ga", "space_group": "Pnma", "property": "magnetic ground state among collinear orders", "method": {"name": "r²SCAN", "program": "dft", "known_error": "On metals of V to Ni other than oxides and halides in our tests, it told rightly whether a magnet has a net moment or is an antiferromagnet in 82 of 96, made strong magnets' net moments 14% too large on average, and gave moments to 13 of 22 that have no magnetic order. Its competing phases and elements may have used any of our builds. Put on one zero, their energies agreed within 0.13 meV per atom in nine of ten, but about one magnetic run in fifty ended in another state."}, "notes": ["The moments are spins alone, and a site's is that within a sphere whose radius is about 0.4 of its atom's shortest bond.", "A label such as Co1 counts that element's sites, in the structure's order.", "Moments that are too large can reverse the polarisation's sign, as they do in iron.", "r²SCAN puts the magnetic metals Cr, Fe and Co too low in energy beside many of their compounds, so one that has been made can seem unstable, most of all where that element is among its competing phases.", "In our tests r²SCAN made most magnetic metals' net moments too large, a few by over half. A weak moment can be several times too large, and even a large one may not be real."], "caution": "Some of these results are doubtful; see the notes after them.", "values": {"magnetic_order": "ferromagnetic", "kind_of_order_is_decided_in_this_method": true, "net_moment_μB_per_formula_unit": 3.05, "magnetisation_T": 0.99, "site_moments_μB": {"Co1": 1.6, "Co2": 1.61, "Ga": -0.04}, "spin_polarisation_at_fermi_level_percent": -2, "list_of_orders": [{"order": "parallel spins", "energy_meV_per_magnetic_atom": 0}, {"order": "spins opposed in none of the Co1–Co2 pairs at 2.55 Å, half of the Co1–Co1 pairs at 2.56 Å, 1/4 of the Co1–Co2 pairs at 2.59 Å and half of the Co2–Co2 pairs at 3.68 Å", "energy_meV_per_magnetic_atom": 61}, {"order": "spins opposed in none of the Co1–Co2 pairs at 2.55 Å, none of the Co1–Co1 pairs at 2.56 Å, half of the Co1–Co2 pairs at 2.59 Å and all of the Co2–Co2 pairs at 3.68 Å", "energy_meV_per_magnetic_atom": 66}, {"order": "spins opposed in all of the Co1–Co2 pairs at 2.55 Å, none of the Co1–Co1 pairs at 2.56 Å, half of the Co1–Co2 pairs at 2.59 Å and all of the Co2–Co2 pairs at 3.68 Å", "energy_meV_per_magnetic_atom": 131}]}, "structure": {"cell": {"a": 5.107, "b": 3.682, "c": 7.61}, "sites": [["Co", "4c", 0.0926, 0.25, 0.2429], ["Co", "4c", 0.1405, 0.25, 0.5766], ["Ga", "4c", 0.1537, 0.25, 0.9056]], "relaxed_in": "r²SCAN", "starting_structure": "a calculated one from the Alexandria database"}, "ground_state": {"method": "r²SCAN", "program": "dft", "energy_above_hull_meV_per_atom": 62}, "notes_on_the_results": {"notes": ["By their coarse meshes of k-points, the list's energies can be several meV off.", "The polarisation is averaged over about 0.1 eV, and is negative since it favours the minority spin.", "This is the lowest state found from 18 collinear starts. The list's distances and energies, per Co, are from rougher runs with fewer k-points, on the structure relaxed from parallel spins. With the two compared states relaxed and with the full k-points, the best other state of short period (spins opposed in none of the Co1–Co2 pairs at 2.55 Å, none of Co1–Co1 at 2.56 Å, half of Co1–Co2 at 2.59 Å and all of Co2–Co2 at 3.68 Å) lies 53 meV per Co higher. An order that turns over less often, as with two layers up and two down, or unevenly, as with one spin in four, lies closer to parallel spins, at +48 meV per Co with the full k-points, but isn't counted as the best other state. The list leaves out further states, from +70 up."]}}